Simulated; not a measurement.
{"formula": "MgHg2Se3", "space_group": "Imm2", "property": "point defect", "of": {"defect": "Hg on Mg's site"}, "method": {"name": "DD-RSH-CAM supercell at one k-point, with the atoms held where r²SCAN+rVV10 left them after a search in PBEsol, and corrected for its size", "program": "VASP 6.6.1, with our DFT code for the band gap and the permittivities, and pydefect 0.10.1 for the correction"}, "notes": ["Those differ slightly, which adds to the error of any difference between the runs, and can by itself fail a check.", "An electron that might trap itself beside it wasn't sought. Only the nearest neighbours are listed, so longer bonds may be left out."], "caution": "Some of these results are doubtful; see the notes after them.", "structure": {"cell": {"a": 4.314, "b": 12.865, "c": 6.041}, "sites": [["Mg", "2a", 0, 0, 0], ["Hg", "4d", 0, 0.3343, 0.0058], ["Se", "2b", 0, 0.5, 0.2712], ["Se", "4d", 0, 0.1619, 0.2479]], "relaxed_in": "r²SCAN+rVV10", "starting_structure": "a calculated one from the Alexandria database"}, "values": {"host_band_gap_eV": 1.33, "stable_charges": [0], "transition_levels": []}, "ground_state": {"method": "r²SCAN+rVV10", "program": "our DFT code", "energy_above_hull_meV_per_atom": 36, "magnetic_order": "none"}, "notes_on_the_results": {"notes": ["Charges from +2 to −2 were calculated, in a supercell of 48 atoms whose images lie 10.5 Å apart. There, at one mean-value k-point, away from Γ, VASP relaxed 17 defect structures with PBEsol, and then, with r²SCAN+rVV10, the best at each charge that the defect held. A relaxation stops, often at its first step in the second functional, once it is predicted to gain under 4 meV more in the first or 8 meV in the second, and that gain is counted. One that runs out of steps may have up to 50 meV left. The size correction (after Kumagai and Oba) uses a static permittivity of 14.3 to 16.9 by axis, from our DFT code's perturbation theory with r²SCAN. That functional gives this crystal a direct gap of only 0.53 eV, so the permittivity is a rough one, from a coarse k-mesh that avoids the points of high symmetry.", "VASP then ran DD-RSH-CAM on one of the defect's structures and on the perfect cell, with the atoms held. Those are the states that were stable in r²SCAN or might become so, and the hybrid hasn't tested any other charge. The valence-band top is the perfect cell's highest level, moved by r²SCAN's step from its k-point to the true top, and the gap of 1.3 eV is DD-RSH-CAM's by our DFT code. These values leave out spin–orbit coupling, which narrows the ground state's gap by 0.08 eV. DD-RSH-CAM's share of exact exchange falls from 100% at short range to 12% at long range, which is the inverse of the crystal's electronic permittivity, and is half way between at 0.4 Å.", "The defect is neutral at every Fermi level, with no level found in the gap. No positive state was found to be stable in the gap. No negative state was found to be stable in the gap.", "Counting from the valence-band top, the study from r²SCAN+rVV10's energies, in HSE06's gap of 1.0 eV, has no level in the gap.", "At a charge of 0, it has 4 Se at 2.67 Å, where Mg had 4 Se at 2.56 Å.", "The remaining notes are on the crystal's structure and ground state.", "In r²SCAN+rVV10, a gap as narrow as this crystal's is often half the real one, or less."], "on_the_method": {"known_error": "This sort of defect wasn't checked systematically, but donors' levels deeper than 0.1 eV were 0.4 eV from measured ones on average, and anion vacancies' 0.2 eV."}}, "run_times": {"this_property": ["Our DFT code, r²SCAN DFPT permittivity and Born charges with their ground state (6 atoms, 240 k-points, further k-points of its own for the field's response): 74 s on 16 vCPUs (Intel Xeon).", "Our DFT code, RPA@r²SCAN dielectric matrix at one q-point with its ground state (6 atoms, 9 k-points, 699 empty bands, 150 eV screening cutoff): 27 s on 16 vCPUs (AMD EPYC).", "Our DFT code, DD-RSH-CAM single point (6 atoms, 135 k-points): 44 s on 16 vCPUs (AMD EPYC).", "Our DFT code, r²SCAN single point, 2 runs (6 atoms): 7 s (72 k-points) and 12 s (240 k-points) on 4 vCPUs (Intel Xeon 6975P-C).", "Our DFT code, r²SCAN single point with band energies, 2 runs (6 atoms, 135 k-points): 13 s (bands at 4 k-points) and 34 s (bands at 136 k-points) on 4 vCPUs.", "Our DFT code, HSE06 single point (6 atoms, 135 k-points): 59 s on 16 vCPUs (AMD EPYC).", "Our DFT code, r²SCAN single point with band energies (6 atoms, 135 k-points, bands at 4 k-points): 7 s on 4 vCPUs (AMD EPYC).", "Our DFT code, r²SCAN DFPT permittivity and Born charges with their ground state (6 atoms, 48 k-points): 3.3 min on 4 vCPUs (Intel Xeon 6975P-C).", "Our DFT code, r²SCAN DFPT Γ-point phonons with their ground state (6 atoms, 48 k-points): 7.2 min on 4 vCPUs (AMD EPYC).", "pydefect, finite-size charge corrections, 14 runs: 2 to 3 s each on 4 vCPUs (AMD EPYC), summing to 36 s.", "Its runs, timed or not, include those on the perfect crystal, and the semilocal search for the defect's structures."]}}